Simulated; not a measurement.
{"formula": "SrCO3", "space_group": "Pnma", "property": "the elastic constants, and the bulk, shear and Young's moduli", "method": {"name": "small strains, starting from the crystal as relaxed in LAK", "program": "VASP 6.6.1", "run_in": "LAK", "as_run": ["VASP strained the relaxed crystal, in LAK."], "in_general": "The cell is strained slightly along each independent direction, its atoms are relaxed, and the elastic constants are read from the stresses, in the ground state's own method and magnetic order. The moduli are Hill's means for a dense polycrystal at 0 K. They say how a perfect crystal gives at first, and nothing of when it yields or breaks. Our DFT code, VASP or ABINIT gives the forces and stresses, and our own scripts fit the constants to them. Outside our DFT code they also relax the atoms, and they correct VASP's stress for its cutoff."}, "notes": ["VASP strained the relaxed crystal, in LAK."], "caution": "Some of these results are doubtful; see the notes after them.", "structure": {"cell": {"a": 6.036, "b": 5.122, "c": 8.468}, "sites": [["Sr", "4c", 0.2439, 0.25, 0.0835], ["C", "4c", 0.0852, 0.25, 0.7421], ["O", "4c", 0.0948, 0.25, 0.5901], ["O", "8d", 0.0856, 0.032, 0.8186]], "relaxed_in": "LAK", "starting_structure": "a measured one from the Crystallography Open Database"}, "values": {"bulk_modulus_in_GPa": null, "shear_modulus_in_GPa": null, "Young's_modulus_in_GPa": null}, "notes_on_the_results": {"notes": ["Stiffness: no reliable result. Two cells with opposite strains lie on average 0.12 meV per atom lower than they would if their stress were linear in the strain, so the stresses give no reliable elastic constants. That happens where the atoms are about to shift off their places, and any strain of that kind tips them.", "A linear fit to the stresses all the same gives, in GPa, C₁₁ = 83.7, C₁₂ = 40.7, C₁₃ = 49.1, C₂₂ = 162, C₂₃ = 59.5, C₃₃ = 111, C₄₄ = 38.6, C₅₅ = 37.8, C₆₆ = 29.8 (atoms relaxed under strains of about 1%, x along a and y in the plane of a and b). Hill's mean of those gives a bulk modulus of 69.9 GPa and a shear modulus of 34.0 GPa. These numbers may be far off, and don't count as results."]}, "run_times": {"this_calculation": ["The learned potential PET-OMat, finite-difference Hessian to precondition DFT's relaxation, 7 runs (20 atoms): 10 to 15 s each on 4 vCPUs (Intel Xeon), summing to 89 s.", "VASP, LAK relaxation in a fixed cell for the elastic constants, 7 runs (20 atoms, 72 k-points): from 4.5 min (3 steps) to 9.2 min (5 steps) on 16 vCPUs, summing to 52 min.", "Together these used 14 vCPU-hours."]}}